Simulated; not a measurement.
{"formula": "SrLa2Fe2O7", "space_group": "I4/mmm", "property": "magnetic ground state among collinear orders", "method": {"name": "r²SCAN+U (U = 2.5 eV on Fe)", "program": "dft", "known_error": "On oxides and halides with a U in our tests, it told rightly whether a magnet has a net moment or is an antiferromagnet in 158 of 184, missed measured ordered moments by 0.3 μB on average, and gave an order to 10 of 11 that really have none. Its competing phases and elements may have used any of our builds. Put on one zero, their energies agreed within 0.13 meV per atom in nine of ten, but about one magnetic run in fifty ended in another state."}, "notes": ["The moments are spins alone, and a site's is that within a sphere whose radius is about 0.4 of its atom's shortest bond.", "A label such as O2 counts that element's sites, in the structure's order.", "In our tests on oxides, the gap in r²SCAN with a U missed measured ones by 0.5 eV on average, and was about as often too wide as too narrow."], "caution": "Some of these results are doubtful; see the notes after them.", "values": {"magnetic_order": "antiferromagnetic", "kind_of_order_is_decided_in_this_method": true, "net_moment_μB_per_formula_unit": 0.0, "site_moments_μB": {"Fe": [3.84, -3.84], "O2": [0.05, -0.05]}, "list_of_orders": [{"order": "the ground state's order (spins opposed in all of the Fe–Fe pairs at 3.92 Å and half at 6.99 Å)", "energy_meV_per_magnetic_atom": -288}, {"order": "spins opposed in 4/5 of the Fe–Fe pairs at 3.92 Å and half at 6.99 Å", "energy_meV_per_magnetic_atom": -224}, {"order": "spins opposed in 3/5 of the Fe–Fe pairs at 3.92 Å and half at 6.99 Å", "energy_meV_per_magnetic_atom": -192}, {"order": "spins opposed in 2/5 of the Fe–Fe pairs at 3.92 Å and half at 6.99 Å", "energy_meV_per_magnetic_atom": -120}, {"order": "parallel spins", "energy_meV_per_magnetic_atom": 0}]}, "structure": {"cell": {"a": 3.899, "c": 20.693}, "sites": [["Sr", "2a", 0, 0, 0], ["La", "4e", 0, 0, 0.1814], ["Fe", "4e", 0, 0, 0.4065], ["O", "2b", 0, 0, 0.5], ["O", "4e", 0, 0, 0.2948], ["O", "8g", 0, 0.5, 0.1029]], "relaxed_in": "r²SCAN+U (U = 2.5 eV on Fe)", "starting_structure": "a guess, made by putting other elements into a known structure and scaling its cell"}, "ground_state": {"method": "r²SCAN+U", "program": "dft", "energy_above_hull_meV_per_atom": 5}, "notes_on_the_results": {"notes": ["By their coarse meshes of k-points, the list's energies can be several meV off.", "Spins are opposed in all of the Fe–Fe pairs at 3.87 Å and in all at 3.90 Å. The pairs that O bridges at over 140° are Fe–O–Fe at 3.87 Å (180°) and 3.90 Å (169°), all opposed.", "This is the lowest state found from nine collinear starts. The list's distances and energies, per Fe, are from rougher runs with fewer k-points, on the structure relaxed from parallel spins. With the two compared states relaxed and with the full k-points, this state lies 294 meV per Fe below parallel spins. The list leaves out further states, from −81 up."]}}